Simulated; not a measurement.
{"formula": "AgBO2", "space_group": "C2/m", "property": "refractive index and optical absorption", "method": {"name": "r²SCAN by independent particles, moved to HSE06's gap, without excitons, local fields, phonons or spin–orbit coupling", "program": "dft", "known_error": "In our tests on 54 crystals with direct gaps over 1.2 eV, it missed the refractive index measured below the gap by 3% on average, while Abbe numbers were about a quarter too high, and absorption near the edge was often only half the measured."}, "notes": ["The onsets share the error of HSE06's gap. In our tests on 80 compounds of Cu or Ag, HSE06 missed the measured gap by 0.35 eV on average, and was usually too narrow.", "The remaining notes are on the crystal's structure and ground state.", "r²SCAN puts Cu's and Ag's filled d levels too high, so such a compound's gap is typically 0.8 to 1.5 eV too narrow, and can close."], "caution": "Some of these results are doubtful; see the notes after them.", "values": {"refractive_index_at_long_wavelengths": 1.84, "electronic_permittivity": 3.4, "refractive_index_at_589_nm": 1.88, "refractive_index_at_589_nm_by_polarisation": {"nearly perpendicular to the ab plane": 1.87, "at 9° from a": 1.88, "along b": 1.9}, "birefringence_at_long_wavelengths": 0.036, "birefringence_at_589_nm": 0.037, "abbe_number": 30, "onset_of_direct_absorption_at_1_per_μm_eV": 4.13, "onset_above_band_gap_eV": 0.91, "onset_of_direct_absorption_at_10_per_μm_eV": 4.92, "direct_absorption_at_589_nm_per_μm": 0, "efficiency_of_an_ideal_solar_cell_0.5_μm_thick_by_direct_absorption_percent": 0.7}, "structure": {"cell": {"a": 10.089, "b": 4.033, "c": 5.128, "beta": 109.94}, "sites": [["Ag", "4i", 0.1898, 0, 0.6272], ["B", "4g", 0, 0.2514, 0], ["O", "4i", 0.0215, 0, 0.2206], ["O", "4i", 0.3886, 0, 0.968]], "relaxed_in": "r²SCAN", "starting_structure": "a calculated one from the Alexandria database"}, "ground_state": {"method": "r²SCAN", "program": "dft", "energy_above_hull_meV_per_atom": 76, "magnetic_order": "none"}, "notes_on_the_results": {"notes": ["Every transition is moved up by 1.18 eV, which makes the least direct gap 3.28 eV, as in HSE06. The band gap in HSE06 is 3.22 eV, and without phonons nothing is absorbed between the two.", "The transition across r²SCAN's least direct gap, at Γ, is weak: its Kane energy 2|p|²/m is 0.13 eV, as a mean over polarisations. The first transition at that point whose mean Kane energy is 1 eV or more lies 1.79 eV higher.", "Direct absorption that is under 1 per μm, but can still matter in a thick piece, begins at the least direct gap of 3.28 eV.", "Some polarisation reaches 1 per μm at 3.32 eV, but from 3.56 to 3.90 eV none does, and only at 4.76 eV do they all. The first polarisation lies at 27° from c and the last along b, 90° apart. In between, the strongest absorption falls back to 0.58 per μm, at 3.72 eV.", "Up to 10 eV, the mean ε₂, smoothed, has a peak of 2.8 at 7.0 eV.", "A weaker band lies below the main absorption, and the onset at 1 per μm may be either's.", "The remaining notes are on the crystal's structure and ground state.", "Another structure of this formula, one from the Materials Project in space group Pbcn, lies 76 meV per atom below the crystal."]}, "run_times": {"this_property": ["HSE06 single point with band energies (8 atoms, 100 k-points, bands at 2 k-points): 13 s on 16 vCPUs (AMD EPYC).", "r²SCAN single point with independent-particle optics, 2 runs (8 atoms, 200 k-points): 8 s (1 k-point for the optics, 12 empty bands) and 3.9 min (23 empty bands) on 4 vCPUs (AMD EPYC).", "Together these used 20 vCPU-minutes."]}}